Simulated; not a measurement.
{"pair": "Ca–Mo", "atomic_numbers": [20, 42], "series": ["Short-range repulsion between Ca and another atom", "Short-range repulsion between Mo and another atom"], "about": "The energy of two neutral atoms as they're pushed together, over that of the separate atoms in the same method. It sets how an ion scatters and slows in plasma etching, sputtering and implantation. Each value is that of the lowest electronic state found with the nuclei at rest. A real collision can be too fast to stay in that state, and can eject electrons, and in a solid the neighbours change the last few eV.", "method": "All-electron calculations in PySCF, spin-unrestricted, with scalar relativity (spin-free X2C), Gaussian nuclei, density fitting and no spin–orbit coupling. The basis is Dyall's uncontracted all-electron triple-zeta one, to which we added even-tempered diffuse functions, and d and f functions in its gaps. It has no counterpoise correction. Of the functionals, r²SCAN is the main one, and only ωB97M-V has a term for dispersion.", "search": "At each distance r²SCAN searched the spins and the numbers of filled σ, π, δ and φ orbitals, in the like double-zeta basis, with real orbitals and the symmetry C2v. It moved one electron at a time, tried the neighbouring distances' configurations and orbitals, and tried opposite spins on the two atoms. The other methods ranked up to twelve of its configurations within 2 eV of its lowest, in that basis. Its own lowest few and each of theirs were then run in the triple-zeta basis, where each method gives its lowest. They all start from r²SCAN's orbitals, so they can miss a state that it puts higher or lacks, as where Hartree–Fock would part the two spins further, or slide into another of the same symmetry. No solution's stability was tested, so one may be a saddle point, and too high. For each free atom, up to eight within 2 eV were run in every method. A d-block atom was also run from every high-spin filling of its s and d orbitals, and of their hybrids. Under about 100 eV, Hartree–Fock then made a like search of its own for the pair, and gives the lower of its two results. MP2 and CCSD(T) weren't run on that search's states.", "correlated_methods": "CCSD(T) is unrestricted MP2 in the triple-zeta basis, plus the difference between CCSD(T) and MP2 in the double-zeta one, without its highest empty orbitals. For the pair it's the lowest over the configurations that are lowest in r²SCAN, ωB97M-V or MP2. A run with an amplitude over 0.6 has broken down, and isn't counted, for the pair or for an atom. CCSD(T) also needs the same Hartree–Fock determinant in both bases. So under 100 eV it isn't given where a jump in the difference between their MP2 correlation energies suggests otherwise, as at about 0.2% of points. MP2 and CCSD(T) correlate the outer 24 of the 62 electrons, and are given only at distances where a gap still lies between those and the rest. In MP2 tests of four heavy pairs that freeze shallow shells, that raised the repulsion by up to 4% at 20 to 110 eV, and by up to 16% at a few eV.", "formulas": "ZBL, Kr–C and Molière aren't calculations of this pair. They're the general screened Coulomb formulas that simulators of sputtering and implantation use, with the last two on Firsov's screening length, as in SDTrimSP's manual (Mutzke et al., report IPP 2019-02).", "numerical_checks": "A sample of 89 pairs was searched again, about twice as widely. Atoms with open d shells are the hardest to search, and there is one such atom in 39 of those pairs, and two in 14. Of the sample's 1845 distances, the second search was over 0.05 eV lower at 5 (at worst by 0.08 eV, for Mg–La at 2.2 Å, or 4% of its energy of 2.11 eV), and the first at 4 (at worst by 0.12 eV, for Br–Zr at 2 Å, or 7.1% of its energy of -1.67 eV). At 24 test geometries of 12 pairs, a much finer grid, exact integrals on the same density, and dropping fewer nearly dependent functions each moved r²SCAN's repulsion by at most 0.004 eV, and at most 0.7%.", "lab_check": "This sort of pair hasn't been checked against measurements, which we have only for pairs of noble gases. Pairs of noble gases missed our check against 26 curves of 14 pairs, which were fitted to the scattering of fast beams between 1954 and 1974, and mostly come from one review (Leonas, Sov. Phys. Usp. 15, 266 (1973)). At the middles of those curves, from 0.4 to 78 eV, r²SCAN's closest approach is off by a mean 5.4% (the mark was 5%, the signed mean is +3.7% and the worst 13%), CCSD(T)'s by 5.4% and the ZBL formula's by 9.7%. In its changes between pairs, of a mean 0.61 Å, r²SCAN is off by 21% (the mark was a third), with the right sign in 219 of the 222 over 0.1 Å.", "doubts": ["Some of these results are doubtful; see the notes after them."], "free_atoms_in_r²SCAN": {"Ca": {"spin": 0, "highest_filled_level_eV": -3.83}, "Mo": {"spin": 6, "highest_filled_level_eV": -4.82}}, "energies_eV": [{"distance_Å": 0.25, "r²SCAN": 8891.3, "LDA": 8870.4, "PBE0": 8887.3, "ωB97M-V": 8892.3, "Hartree–Fock": 8904.3, "ZBL": 8937.7, "Kr–C": 8839.4, "Molière": 8820.1}, {"distance_Å": 0.3, "r²SCAN": 5894.4, "LDA": 5876.0, "PBE0": 5891.3, "ωB97M-V": 5895.7, "Hartree–Fock": 5907.5, "ZBL": 5808.3, "Kr–C": 5788.6, "Molière": 5972.8}, {"distance_Å": 0.35, "r²SCAN": 4060.5, "LDA": 4045.4, "PBE0": 4058.1, "ωB97M-V": 4061.3, "Hartree–Fock": 4072.1, "MP2": 4067.2, "CCSD(T)": 4068.1, "ZBL": 3939.0, "Kr–C": 3946.8, "Molière": 4233.3}, {"distance_Å": 0.4, "r²SCAN": 2807.1, "LDA": 2794.9, "PBE0": 2805.4, "ωB97M-V": 2807.5, "Hartree–Fock": 2815.9, "MP2": 2810.7, "CCSD(T)": 2811.5, "ZBL": 2761.8, "Kr–C": 2775.1, "Molière": 3098.7}, {"distance_Å": 0.45, "r²SCAN": 2010.1, "LDA": 1999.5, "PBE0": 2009.1, "ωB97M-V": 2010.7, "Hartree–Fock": 2018.8, "MP2": 2012.5, "CCSD(T)": 2013.8, "ZBL": 1989.0, "Kr–C": 2000.0, "Molière": 2321.6}, {"distance_Å": 0.5, "r²SCAN": 1482.8, "LDA": 1473.6, "PBE0": 1482.3, "ωB97M-V": 1483.4, "Hartree–Fock": 1492.2, "MP2": 1484.7, "CCSD(T)": 1486.4, "ZBL": 1464.2, "Kr–C": 1471.1, "Molière": 1769.7}, {"distance_Å": 0.6, "r²SCAN": 855.5, "LDA": 848.1, "PBE0": 855.2, "ωB97M-V": 856.1, "Hartree–Fock": 864.0, "MP2": 857.2, "CCSD(T)": 858.7, "ZBL": 835.6, "Kr–C": 836.2, "Molière": 1066.4}, {"distance_Å": 0.7, "r²SCAN": 517.2, "LDA": 511.2, "PBE0": 517.0, "ωB97M-V": 517.7, "Hartree–Fock": 525.3, "MP2": 518.6, "CCSD(T)": 520.0, "ZBL": 502.4, "Kr–C": 500.4, "Molière": 664.4}, {"distance_Å": 0.8, "r²SCAN": 311.2, "LDA": 306.0, "PBE0": 311.2, "ωB97M-V": 311.8, "Hartree–Fock": 319.9, "MP2": 311.6, "CCSD(T)": 313.6, "ZBL": 314.0, "Kr–C": 311.4, "Molière": 423.4}, {"distance_Å": 0.9, "r²SCAN": 189.3, "LDA": 184.8, "PBE0": 189.3, "ωB97M-V": 189.8, "Hartree–Fock": 197.5, "MP2": 189.4, "CCSD(T)": 191.2, "ZBL": 202.2, "Kr–C": 199.6, "Molière": 274.3}, {"distance_Å": 1.0, "r²SCAN": 120.0, "LDA": 116.2, "PBE0": 120.1, "ωB97M-V": 120.7, "Hartree–Fock": 128.1, "MP2": 120.2, "CCSD(T)": 122.0, "ZBL": 133.4, "Kr–C": 130.8, "Molière": 180.0}, {"distance_Å": 1.1, "r²SCAN": 77.1, "LDA": 73.74, "PBE0": 77.41, "ωB97M-V": 78.03, "Hartree–Fock": 85.27, "MP2": 77.08, "CCSD(T)": 78.93, "ZBL": 89.91, "Kr–C": 87.25, "Molière": 119.3}, {"distance_Å": 1.2, "r²SCAN": 50.26, "LDA": 47.29, "PBE0": 50.58, "ωB97M-V": 51.08, "Hartree–Fock": 58.0, "MP2": 50.31, "CCSD(T)": 52.02, "ZBL": 61.7, "Kr–C": 58.98, "Molière": 79.74}, {"distance_Å": 1.3, "r²SCAN": 32.62, "LDA": 29.71, "PBE0": 32.84, "ωB97M-V": 33.18, "Hartree–Fock": 39.97, "MP2": 32.45, "CCSD(T)": 34.12, "ZBL": 43.04, "Kr–C": 40.3, "Molière": 53.67}, {"distance_Å": 1.4, "r²SCAN": 20.75, "LDA": 18.06, "PBE0": 20.98, "ωB97M-V": 21.27, "Hartree–Fock": 27.73, "MP2": 20.57, "CCSD(T)": 22.1, "ZBL": 30.48, "Kr–C": 27.77, "Molière": 36.34}, {"distance_Å": 1.5, "r²SCAN": 13.0, "LDA": 10.5, "PBE0": 13.25, "ωB97M-V": 13.47, "Hartree–Fock": 19.55, "MP2": 12.91, "CCSD(T)": 14.2, "ZBL": 21.89, "Kr–C": 19.27, "Molière": 24.73}, {"distance_Å": 1.6, "r²SCAN": 8.059, "LDA": 5.737, "PBE0": 8.324, "ωB97M-V": 8.474, "Hartree–Fock": 14.17, "MP2": 8.162, "CCSD(T)": 9.144, "ZBL": 15.92, "Kr–C": 13.44, "Molière": 16.91}, {"distance_Å": 1.8, "r²SCAN": 3.286, "LDA": 1.265, "PBE0": 3.575, "ωB97M-V": 3.617, "Hartree–Fock": 8.212, "MP2": 3.843, "CCSD(T)": 4.216, "ZBL": 8.719, "Kr–C": 6.635, "Molière": 7.992}, {"distance_Å": 2.0, "r²SCAN": 1.616, "LDA": 0.156, "PBE0": 1.958, "ωB97M-V": 2.172, "Hartree–Fock": 5.263, "MP2": 2.567, "CCSD(T)": 2.49, "ZBL": 4.964, "Kr–C": 3.321, "Molière": 3.824}, {"distance_Å": 2.2, "r²SCAN": 0.628, "LDA": -0.49, "PBE0": 0.981, "ωB97M-V": 1.203, "Hartree–Fock": 3.314, "MP2": 1.917, "CCSD(T)": 1.507, "ZBL": 2.918, "Kr–C": 1.68, "Molière": 1.849}, {"distance_Å": 2.4, "r²SCAN": 0.158, "LDA": -0.769, "PBE0": 0.507, "ωB97M-V": 0.745, "Hartree–Fock": 2.029, "MP2": 0.853, "CCSD(T)": 0.794, "ZBL": 1.758, "Kr–C": 0.858, "Molière": 0.901}, {"distance_Å": 2.6, "r²SCAN": -0.053, "LDA": -0.781, "PBE0": 0.057, "ωB97M-V": 0.075, "Hartree–Fock": 1.184, "MP2": 0.176, "CCSD(T)": 0.107, "ZBL": 1.081, "Kr–C": 0.441, "Molière": 0.442}, {"distance_Å": 2.8, "r²SCAN": -0.44, "LDA": -1.03, "PBE0": -0.33, "ωB97M-V": -0.286, "Hartree–Fock": 0.636, "MP2": -0.197, "CCSD(T)": -0.275, "ZBL": 0.675, "Kr–C": 0.228, "Molière": 0.218}], "closest_approach": {"about": "The turning point of a head-on collision with that energy in the centre-of-mass frame, by interpolating each method's energies.", "values": [{"energy_eV": 1, "distance_Å": {"r²SCAN": 2.108, "LDA": 1.832, "PBE0": 2.194, "ωB97M-V": 2.285, "Hartree–Fock": 2.657, "MP2": 2.368, "CCSD(T)": 2.341, "ZBL": 2.633, "Kr–C": 2.354, "Molière": 2.371}, "formulas'_errors_in_%_of_r²SCAN's_distance": {"ZBL": 24.9, "Kr–C": 11.7, "Molière": 12.5}, "of_the_methods_but_Hartree–Fock": {"spread_in_%_of_r²SCAN's_distance": 25.4, "against_ZBL": "all stop the atoms closer together"}}, {"energy_eV": 3, "distance_Å": {"r²SCAN": 1.824, "LDA": 1.691, "PBE0": 1.854, "ωB97M-V": 1.867, "Hartree–Fock": 2.242, "MP2": 1.912, "CCSD(T)": 1.925, "ZBL": 2.189, "Kr–C": 2.03, "Molière": 2.067}, "formulas'_errors_in_%_of_r²SCAN's_distance": {"ZBL": 20.0, "Kr–C": 11.3, "Molière": 13.3}, "of_the_methods_but_Hartree–Fock": {"spread_in_%_of_r²SCAN's_distance": 12.8, "against_ZBL": "all stop the atoms closer together"}}, {"energy_eV": 10, "distance_Å": {"r²SCAN": 1.555, "LDA": 1.509, "PBE0": 1.56, "ωB97M-V": 1.564, "Hartree–Fock": 1.723, "MP2": 1.554, "CCSD(T)": 1.579, "ZBL": 1.753, "Kr–C": 1.683, "Molière": 1.74}, "formulas'_errors_in_%_of_r²SCAN's_distance": {"ZBL": 12.8, "Kr–C": 8.3, "Molière": 11.9}, "of_the_methods_but_Hartree–Fock": {"spread_in_%_of_r²SCAN's_distance": 4.5, "against_ZBL": "all stop the atoms closer together"}}, {"energy_eV": 30, "distance_Å": {"r²SCAN": 1.319, "LDA": 1.298, "PBE0": 1.32, "ωB97M-V": 1.323, "Hartree–Fock": 1.378, "MP2": 1.318, "CCSD(T)": 1.33, "ZBL": 1.405, "Kr–C": 1.379, "Molière": 1.45}, "formulas'_errors_in_%_of_r²SCAN's_distance": {"ZBL": 6.5, "Kr–C": 4.6, "Molière": 9.9}, "of_the_methods_but_Hartree–Fock": {"spread_in_%_of_r²SCAN's_distance": 2.4, "against_ZBL": "all stop the atoms closer together"}}, {"energy_eV": 100, "distance_Å": {"r²SCAN": 1.041, "LDA": 1.033, "PBE0": 1.041, "ωB97M-V": 1.043, "Hartree–Fock": 1.06, "MP2": 1.041, "CCSD(T)": 1.045, "ZBL": 1.073, "Kr–C": 1.066, "Molière": 1.144}, "formulas'_errors_in_%_of_r²SCAN's_distance": {"ZBL": 3.1, "Kr–C": 2.4, "Molière": 9.9}, "of_the_methods_but_Hartree–Fock": {"spread_in_%_of_r²SCAN's_distance": 1.2, "against_ZBL": "all stop the atoms closer together"}}, {"energy_eV": 300, "distance_Å": {"r²SCAN": 0.807, "LDA": 0.804, "PBE0": 0.807, "ωB97M-V": 0.808, "Hartree–Fock": 0.813, "MP2": 0.808, "CCSD(T)": 0.809, "ZBL": 0.81, "Kr–C": 0.808, "Molière": 0.879}, "formulas'_errors_in_%_of_r²SCAN's_distance": {"ZBL": 0.3, "Kr–C": 0.1, "Molière": 8.9}, "of_the_methods_but_Hartree–Fock": {"spread_in_%_of_r²SCAN's_distance": 0.6, "against_ZBL": "all stop the atoms closer together"}}, {"energy_eV": 1000, "distance_Å": {"r²SCAN": 0.571, "LDA": 0.569, "PBE0": 0.57, "ωB97M-V": 0.571, "Hartree–Fock": 0.572, "MP2": 0.571, "CCSD(T)": 0.571, "ZBL": 0.567, "Kr–C": 0.567, "Molière": 0.613}, "formulas'_errors_in_%_of_r²SCAN's_distance": {"ZBL": -0.6, "Kr–C": -0.6, "Molière": 7.5}, "of_the_methods_but_Hartree–Fock": {"spread_in_%_of_r²SCAN's_distance": 0.4, "against_ZBL": "all stop the atoms farther apart"}}, {"energy_eV": 3000, "distance_Å": {"r²SCAN": 0.3907, "LDA": 0.3901, "PBE0": 0.3906, "ωB97M-V": 0.3907, "Hartree–Fock": 0.3911, "MP2": 0.3908, "CCSD(T)": 0.3908, "ZBL": 0.388, "Kr–C": 0.3886, "Molière": 0.4054}, "formulas'_errors_in_%_of_r²SCAN's_distance": {"ZBL": -0.7, "Kr–C": -0.5, "Molière": 3.8}, "of_the_methods_but_Hartree–Fock": {"spread_in_%_of_r²SCAN's_distance": 0.2, "against_ZBL": "all stop the atoms farther apart"}}]}, "momentum_transfer_cross_section": {"about": "The classical scattering integral of 1 − cos θ over the impact area, at that energy in the centre-of-mass frame, by our own quadrature. A calculated curve counts only where it's positive, so the pair's attraction is left out. The nuclear stopping is the energy that the moving atom loses to one at rest, integrated over the impact area, and so is that area times half its loss in a head-on collision. It's for the elements' mean masses, and leaves out electronic stopping.", "values": [{"energy_eV": 100, "area_Å²": {"r²SCAN": 3.96, "LDA": 3.91, "PBE0": 3.96, "ωB97M-V": 3.97, "MP2": 3.94, "CCSD(T)": 3.99, "ZBL": 4.26, "Kr–C": 4.2, "Molière": 4.76}, "formulas'_errors_in_%_of_r²SCAN's_area": {"ZBL": 7.6, "Kr–C": 6.0, "Molière": 20.2}, "nuclear_stopping": {"Ca on Mo": {"energy_in_the_laboratory_eV": 142, "eV_Å²": {"r²SCAN": 233.0, "ZBL": 251.0}}, "Mo on Ca": {"energy_in_the_laboratory_eV": 339, "eV_Å²": {"r²SCAN": 559.0, "ZBL": 601.0}}}}, {"energy_eV": 300, "area_Å²": {"r²SCAN": 2.44, "LDA": 2.42, "PBE0": 2.44, "ωB97M-V": 2.44, "MP2": 2.44, "CCSD(T)": 2.45, "ZBL": 2.5, "Kr–C": 2.49, "Molière": 2.92}, "formulas'_errors_in_%_of_r²SCAN's_area": {"ZBL": 2.7, "Kr–C": 2.2, "Molière": 20.0}, "nuclear_stopping": {"Ca on Mo": {"energy_in_the_laboratory_eV": 425, "eV_Å²": {"r²SCAN": 431.0, "ZBL": 443.0}}, "Mo on Ca": {"energy_in_the_laboratory_eV": 1018, "eV_Å²": {"r²SCAN": 1030.0, "ZBL": 1060.0}}}}, {"energy_eV": 1000, "area_Å²": {"r²SCAN": 1.3, "LDA": 1.3, "PBE0": 1.3, "ωB97M-V": 1.3, "MP2": 1.3, "CCSD(T)": 1.3, "ZBL": 1.28, "Kr–C": 1.28, "Molière": 1.52}, "formulas'_errors_in_%_of_r²SCAN's_area": {"ZBL": -1.7, "Kr–C": -1.7, "Molière": 16.4}, "nuclear_stopping": {"Ca on Mo": {"energy_in_the_laboratory_eV": 1418, "eV_Å²": {"r²SCAN": 767.0, "ZBL": 754.0}}, "Mo on Ca": {"energy_in_the_laboratory_eV": 3394, "eV_Å²": {"r²SCAN": 1840.0, "ZBL": 1810.0}}}}, {"energy_eV": 3000, "area_Å²": {"r²SCAN": 0.637, "LDA": 0.635, "PBE0": 0.637, "ωB97M-V": 0.637, "MP2": 0.638, "CCSD(T)": 0.638, "ZBL": 0.629, "Kr–C": 0.631, "Molière": 0.716}, "formulas'_errors_in_%_of_r²SCAN's_area": {"ZBL": -1.3, "Kr–C": -0.9, "Molière": 12.3}, "nuclear_stopping": {"Ca on Mo": {"energy_in_the_laboratory_eV": 4253, "eV_Å²": {"r²SCAN": 1130.0, "ZBL": 1110.0}}, "Mo on Ca": {"energy_in_the_laboratory_eV": 10182, "eV_Å²": {"r²SCAN": 2700.0, "ZBL": 2660.0}}}}]}, "electronic_states": {"about": "In r²SCAN. The screening is the energy as a share of the bare nuclei's repulsion. The spin is the excess of electrons with one spin over those with the other, or 2S. Where S² is well over S(S + 1), the determinant mixes several spin states, and its spin needn't be the true ground state's. Other methods' spins are given where their lowest configuration's differs. A dipole is positive if the second atom's end is. The next configuration's energy is over the lowest's, and is given only where one that was run lies within 1 eV. It has to differ in its numbers of σ, π, δ or φ electrons, or of doubly filled orbitals.", "values": [{"distance_Å": 0.25, "screening": 0.184, "electrons": "24 σ, 26 π, 12 δ", "spin": 2, "S²": 2.37, "highest_filled_level_eV": -5.32, "dipole_D": 2.04, "starts_tried": 18}, {"distance_Å": 0.3, "screening": 0.146, "electrons": "25 σ, 26 π, 11 δ", "spin": 4, "S²": 6.01, "highest_filled_level_eV": -5.21, "dipole_D": 0.96, "starts_tried": 26}, {"distance_Å": 0.35, "screening": 0.117, "electrons": "27 σ, 26 π, 9 δ", "spin": 4, "S²": 6.01, "highest_filled_level_eV": -4.67, "dipole_D": -1.67, "next_configuration_eV": 0.97, "starts_tried": 25}, {"distance_Å": 0.4, "screening": 0.0928, "electrons": "27 σ, 27 π, 8 δ", "spin": 2, "S²": 2.02, "highest_filled_level_eV": -4.91, "dipole_D": -1.43, "next_configuration_eV": 0.63, "starts_tried": 20}, {"distance_Å": 0.45, "screening": 0.0748, "electrons": "26 σ, 28 π, 8 δ", "spin": 0, "S²": 0.0, "highest_filled_level_eV": -5.0, "dipole_D": 1.08, "spin_in_other_methods": {"Hartree–Fock": 2}, "next_configuration_eV": 0.14, "starts_tried": 13}, {"distance_Å": 0.5, "screening": 0.0613, "electrons": "26 σ, 28 π, 8 δ", "spin": 0, "S²": 0.0, "highest_filled_level_eV": -5.54, "dipole_D": 1.45, "starts_tried": 8}, {"distance_Å": 0.6, "screening": 0.0424, "electrons": "26 σ, 28 π, 8 δ", "spin": 0, "S²": 0.0, "highest_filled_level_eV": -4.89, "dipole_D": 1.66, "starts_tried": 7}, {"distance_Å": 0.7, "screening": 0.0299, "electrons": "26 σ, 28 π, 8 δ", "spin": 0, "S²": 0.0, "highest_filled_level_eV": -4.82, "dipole_D": 2.06, "starts_tried": 6}, {"distance_Å": 0.8, "screening": 0.0206, "electrons": "26 σ, 28 π, 8 δ", "spin": 0, "S²": 0.0, "highest_filled_level_eV": -5.75, "dipole_D": 2.79, "starts_tried": 8}, {"distance_Å": 0.9, "screening": 0.0141, "electrons": "26 σ, 28 π, 8 δ", "spin": 0, "S²": 0.0, "highest_filled_level_eV": -5.2, "dipole_D": 2.01, "starts_tried": 9}, {"distance_Å": 1.0, "screening": 0.00992, "electrons": "27 σ, 27 π, 8 δ", "spin": 2, "S²": 2.01, "highest_filled_level_eV": -4.46, "dipole_D": 0.89, "next_configuration_eV": 0.29, "starts_tried": 18}, {"distance_Å": 1.1, "screening": 0.00701, "electrons": "28 σ, 26 π, 8 δ", "spin": 2, "S²": 2.0, "highest_filled_level_eV": -4.37, "dipole_D": 0.78, "next_configuration_eV": 0.44, "starts_tried": 20}, {"distance_Å": 1.2, "screening": 0.00499, "electrons": "28 σ, 27 π, 7 δ", "spin": 2, "S²": 2.01, "highest_filled_level_eV": -3.98, "dipole_D": 0.66, "next_configuration_eV": 0.25, "starts_tried": 22}, {"distance_Å": 1.3, "screening": 0.00351, "electrons": "28 σ, 28 π, 6 δ", "spin": 0, "S²": 1.0, "highest_filled_level_eV": -4.08, "dipole_D": 0.04, "spin_in_other_methods": {"LDA": 2, "PBE0": 2, "ωB97M-V": 2, "Hartree–Fock": 2, "MP2": 2, "CCSD(T)": 2}, "next_configuration_eV": 0.11, "starts_tried": 18}, {"distance_Å": 1.4, "screening": 0.0024, "electrons": "28 σ, 28 π, 6 δ", "spin": 0, "S²": 1.0, "highest_filled_level_eV": -3.77, "dipole_D": -0.67, "spin_in_other_methods": {"LDA": 2, "PBE0": 2, "ωB97M-V": 2, "Hartree–Fock": 2, "MP2": 2, "CCSD(T)": 2}, "next_configuration_eV": 0.5, "starts_tried": 19}, {"distance_Å": 1.5, "screening": 0.00161, "electrons": "28 σ, 28 π, 6 δ", "spin": 0, "S²": 1.0, "highest_filled_level_eV": -3.55, "dipole_D": -1.36, "spin_in_other_methods": {"LDA": 2, "PBE0": 2, "ωB97M-V": 2, "Hartree–Fock": 2, "MP2": 2, "CCSD(T)": 2}, "next_configuration_eV": 0.72, "starts_tried": 18}, {"distance_Å": 1.6, "screening": 0.00107, "electrons": "28 σ, 28 π, 6 δ", "spin": 0, "S²": 1.0, "highest_filled_level_eV": -3.43, "dipole_D": -2.0, "spin_in_other_methods": {"LDA": 2, "PBE0": 2, "ωB97M-V": 2, "Hartree–Fock": 2, "MP2": 2, "CCSD(T)": 2}, "next_configuration_eV": 0.73, "starts_tried": 19}, {"distance_Å": 1.8, "screening": 0.000489, "electrons": "28 σ, 28 π, 6 δ", "spin": 0, "S²": 1.01, "highest_filled_level_eV": -3.25, "dipole_D": -3.09, "spin_in_other_methods": {"LDA": 2, "PBE0": 2, "ωB97M-V": 2, "Hartree–Fock": 4, "CCSD(T)": 2}, "next_configuration_eV": 0.48, "starts_tried": 28}, {"distance_Å": 2.0, "screening": 0.000267, "electrons": "29 σ, 27 π, 6 δ", "spin": 4, "S²": 6.21, "highest_filled_level_eV": -3.59, "dipole_D": -3.68, "next_configuration_eV": 0.27, "starts_tried": 23}, {"distance_Å": 2.2, "screening": 0.000114, "electrons": "29 σ, 27 π, 6 δ", "spin": 4, "S²": 6.42, "highest_filled_level_eV": -3.32, "dipole_D": -2.26, "spin_in_other_methods": {"Hartree–Fock": 6, "MP2": 6}, "next_configuration_eV": 0.45, "starts_tried": 24}, {"distance_Å": 2.4, "screening": 3.13e-05, "electrons": "29 σ, 27 π, 6 δ", "spin": 4, "S²": 6.54, "highest_filled_level_eV": -2.86, "dipole_D": -1.99, "spin_in_other_methods": {"ωB97M-V": 6, "Hartree–Fock": 6, "MP2": 6, "CCSD(T)": 6}, "next_configuration_eV": 0.29, "starts_tried": 24}, {"distance_Å": 2.6, "screening": -1.15e-05, "electrons": "30 σ, 26 π, 6 δ", "spin": 6, "S²": 12.03, "highest_filled_level_eV": -3.28, "dipole_D": -0.11, "next_configuration_eV": 0.05, "starts_tried": 21}, {"distance_Å": 2.8, "screening": -0.000102, "electrons": "30 σ, 26 π, 6 δ", "spin": 6, "S²": 12.03, "highest_filled_level_eV": -3.35, "dipole_D": -0.28, "next_configuration_eV": 0.44, "starts_tried": 20}]}, "convergence_with_the_basis": [{"distance_Å": 0.4, "r²SCAN_eV": {"double_zeta": 2826.8, "triple_zeta": 2807.1, "quadruple_zeta": 2804.6}, "triple_over_quadruple_in_%": 0.1}, {"distance_Å": 0.8, "r²SCAN_eV": {"double_zeta": 316.6, "triple_zeta": 311.2, "quadruple_zeta": 310.3}, "triple_over_quadruple_in_%": 0.3}, {"distance_Å": 1.3, "r²SCAN_eV": {"double_zeta": 33.82, "triple_zeta": 32.62, "quadruple_zeta": 32.38}, "triple_over_quadruple_in_%": 0.7}, {"distance_Å": 1.8, "r²SCAN_eV": {"double_zeta": 3.677, "triple_zeta": 3.286, "quadruple_zeta": 3.229}, "triple_over_quadruple_in_%": 1.8}], "against_VASP": {"about": "How close VASP's PAW files can come. These are other runs than those above: r²SCAN without spin and with Fermi smearing of 0.3 eV, for the pair and its atoms, so that both codes treat spin and occupations alike. The values are free energies. VASP had its PBE-made files, a cubic box of 11 Å and the stated cutoff. Its error is against PySCF with all electrons, and includes those of its frozen cores, its overlapping spheres, its cutoff and its box, and that of PySCF's basis. The box's reached 3.5% in tests with Cs, at 3 eV. VASP's error is given as a percentage only where the all-electron repulsion is over 3 eV. A null is a run that didn't converge or finish, as VASP's may not where its spheres overlap far.", "values": [{"distance_Å": 0.9, "all_electrons_eV": 185.5, "VASP_eV": {"Ca_pv and Mo at 400 eV": 94.76, "Ca_sv and Mo_pv at 400 eV": 189.2, "Ca_sv_GW and Mo_sv_GW at 900 eV": 214.0}, "error_in_%": {"Ca_pv and Mo at 400 eV": -48.9, "Ca_sv and Mo_pv at 400 eV": 2.0, "Ca_sv_GW and Mo_sv_GW at 900 eV": 15.4}}, {"distance_Å": 1.0, "all_electrons_eV": 116.2, "VASP_eV": {"Ca_pv and Mo at 400 eV": 60.79, "Ca_sv and Mo_pv at 400 eV": 124.3, "Ca_sv_GW and Mo_sv_GW at 900 eV": 134.1}, "error_in_%": {"Ca_pv and Mo at 400 eV": -47.7, "Ca_sv and Mo_pv at 400 eV": 7.0, "Ca_sv_GW and Mo_sv_GW at 900 eV": 15.4}}, {"distance_Å": 1.1, "all_electrons_eV": 73.38, "VASP_eV": {"Ca_pv and Mo at 400 eV": 39.35, "Ca_sv and Mo_pv at 400 eV": 82.42, "Ca_sv_GW and Mo_sv_GW at 900 eV": 83.07}, "error_in_%": {"Ca_pv and Mo at 400 eV": -46.4, "Ca_sv and Mo_pv at 400 eV": 12.3, "Ca_sv_GW and Mo_sv_GW at 900 eV": 13.2}}, {"distance_Å": 1.2, "all_electrons_eV": 46.34, "VASP_eV": {"Ca_pv and Mo at 400 eV": 25.45, "Ca_sv and Mo_pv at 400 eV": 52.83, "Ca_sv_GW and Mo_sv_GW at 900 eV": 50.82}, "error_in_%": {"Ca_pv and Mo at 400 eV": -45.1, "Ca_sv and Mo_pv at 400 eV": 14.0, "Ca_sv_GW and Mo_sv_GW at 900 eV": 9.7}}, {"distance_Å": 1.3, "all_electrons_eV": 28.76, "VASP_eV": {"Ca_pv and Mo at 400 eV": 15.83, "Ca_sv and Mo_pv at 400 eV": 32.39, "Ca_sv_GW and Mo_sv_GW at 900 eV": 30.55}, "error_in_%": {"Ca_pv and Mo at 400 eV": -45.0, "Ca_sv and Mo_pv at 400 eV": 12.6, "Ca_sv_GW and Mo_sv_GW at 900 eV": 6.2}}, {"distance_Å": 1.4, "all_electrons_eV": 17.12, "VASP_eV": {"Ca_pv and Mo at 400 eV": 9.006, "Ca_sv and Mo_pv at 400 eV": 18.77, "Ca_sv_GW and Mo_sv_GW at 900 eV": 17.73}, "error_in_%": {"Ca_pv and Mo at 400 eV": -47.4, "Ca_sv and Mo_pv at 400 eV": 9.6, "Ca_sv_GW and Mo_sv_GW at 900 eV": 3.6}}, {"distance_Å": 1.5, "all_electrons_eV": 9.471, "VASP_eV": {"Ca_pv and Mo at 400 eV": 4.443, "Ca_sv and Mo_pv at 400 eV": 10.09, "Ca_sv_GW and Mo_sv_GW at 900 eV": 9.615}, "error_in_%": {"Ca_pv and Mo at 400 eV": -53.1, "Ca_sv and Mo_pv at 400 eV": 6.5, "Ca_sv_GW and Mo_sv_GW at 900 eV": 1.5}}, {"distance_Å": 1.6, "all_electrons_eV": 4.559, "VASP_eV": {"Ca_pv and Mo at 400 eV": 1.583, "Ca_sv and Mo_pv at 400 eV": 4.804, "Ca_sv_GW and Mo_sv_GW at 900 eV": 4.562}, "error_in_%": {"Ca_pv and Mo at 400 eV": -65.3, "Ca_sv and Mo_pv at 400 eV": 5.4, "Ca_sv_GW and Mo_sv_GW at 900 eV": 0.1}}, {"distance_Å": 1.8, "all_electrons_eV": -0.235, "VASP_eV": {"Ca_pv and Mo at 400 eV": -1.03, "Ca_sv and Mo_pv at 400 eV": -0.018, "Ca_sv_GW and Mo_sv_GW at 900 eV": -0.259}}, {"distance_Å": 2.0, "all_electrons_eV": -1.692, "VASP_eV": {"Ca_pv and Mo at 400 eV": -1.755, "Ca_sv and Mo_pv at 400 eV": -1.514, "Ca_sv_GW and Mo_sv_GW at 900 eV": -1.717}}, {"distance_Å": 2.2, "all_electrons_eV": -2.083, "VASP_eV": {"Ca_pv and Mo at 400 eV": -1.978, "Ca_sv and Mo_pv at 400 eV": -2.001, "Ca_sv_GW and Mo_sv_GW at 900 eV": -2.108}}]}, "notes_on_the_results": {"doubts": ["At 1.8, 2, 2.2 Å a coupled-cluster amplitude is over 0.25, so one determinant describes the pair poorly, and MP2 and CCSD(T) are less sure there."]}, "run_times": ["a free atom's levels in PySCF, in r²SCAN and then Hartree–Fock, to choose its frozen core, 2 runs (1 atoms): 3 to 10 s each on 16 vCPUs (AMD EPYC).", "all-electron runs of a free atom in PySCF: a search of its configurations in r²SCAN, and then LDA, PBE0, ωB97M-V, Hartree–Fock, MP2 and CCSD(T), 2 runs (1 atoms): 25 to 209 s each on 16 vCPUs (AMD EPYC).", "all-electron runs of the pair at each distance in PySCF: a search of its configurations in r²SCAN, and then LDA, PBE0, ωB97M-V, Hartree–Fock, MP2 and CCSD(T) (2 atoms): 4,183 s on 32 vCPUs (AMD EPYC).", "a search of the pair's configurations, in all-electron Hartree–Fock in PySCF (2 atoms): 1,607 s on 16 vCPUs (AMD EPYC).", "all-electron runs of a free atom in PySCF, from each high-spin filling of its s and d orbitals: r²SCAN, LDA, PBE0, ωB97M-V, Hartree–Fock, MP2 and CCSD(T) (1 atoms): 227 s on 16 vCPUs (AMD EPYC).", "all-electron r²SCAN single points without spin in PySCF, of the pair and its atoms (2 atoms): 122 s on 16 vCPUs (AMD EPYC)."]}